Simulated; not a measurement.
{"formula": "BaScP", "space_group": "P4/nmm", "property": "a calculation that gave no result", "of": {"calculation": "the spins' linear response", "settings": {"transition": "Curie", "functional": "r2SCAN"}}, "method": {"name": "the spins' linear response, for the crystal as relaxed in r²SCAN+rVV10", "program": "dft"}, "caution": "The crystal's structure or ground state is in some doubt; see the notes after the results.", "structure": {"origin_choice": 2, "cell": {"a": 4.261, "c": 10.315}, "sites": [["Ba", "2c", 0.25, 0.25, 0.3075], ["Sc", "2a", 0.75, 0.25, 0], ["P", "2c", 0.25, 0.25, 0.8422]], "relaxed_in": "r²SCAN+rVV10", "starting_structure": "a calculated one from the Alexandria database"}, "ground_state": {"method": "r²SCAN+rVV10", "program": "dft", "energy_above_hull_meV_per_atom": 41, "magnetic_order": "ferromagnetic"}, "notes_on_the_results": {"notes": ["The calculation in r²SCAN gave no ordering temperature. The response couldn't be completed, as happens where a moment dies on the finer mesh or the state is unstable, so there are no values.", "The remaining notes are on the crystal's structure and ground state.", "DFT often gives a metal weak moments that the real one lacks, so this one's may not be real."]}, "run_times": {"this_calculation": ["r²SCAN single point (6 atoms, 100 k-points, spin-polarised, light settings): 9 s on 4 vCPUs (AMD EPYC).", "r²SCAN single point with exchange couplings, stopped by an error (6 atoms, 486 k-points, spin-polarised): 5.0 min on 16 vCPUs (AMD EPYC).", "Together these used 80 vCPU-minutes."]}}